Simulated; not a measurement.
{"material": "amorphous As₄₈Ge₁₇S₃₀Te₅", "family": "selector and phase-change alloys", "design": {"base": "As", "second": "Te", "second_percent": 5, "third": "Ge", "third_percent": 17, "fourth": "S", "fourth_percent": 30}, "nominal_atomic_percent": {"As": 48.0, "Ge": 17.0, "S": 30.0, "Te": 5.0}, "method": "One cell of this glass, which learned potentials quenched from the melt and DFT then relaxed. One cell's values scatter about the glass's. The melts were cooled under a load, which was chosen to bring six trial glasses near their measured densities. So fast a quench leaves more disorder than a real glass has, and the composition may really crystallise or unmix. VASP then calculated the cells in r²SCAN+rVV10 at one k-point, without spin. A cell counts as relaxed if no force is over 0.15 eV/Å. A learned potential proposes how the ions follow a strain or a field, and directions in which it slides are pinned. That can leave one cell's modulus a fifth too high. The moduli are Voigt's averages, an upper bound. Neighbours are counted within 0.4 Å of the sum of their covalent radii but not across four-membered rings, and their means are over the atoms. The mean bond length averages each kind of bond's median. The formation energy is from the elements' crystals and molecules, whose runs had their own cutoff and k-meshes, with no correction. The electrons' responses are plain r²SCAN's. The spectrum is of independent electrons on a finer mesh, with the empty bands raised by HSE06's shift. Tauc's line is fitted where α is 100,000 to 400,000 per cm. The index is at 1550 nm, from that spectrum alone. The index leaves out the defects' absorption, below the Tauc gap or under 0.25 eV in r²SCAN. A nearly gapless cell's index can be a fifth from the others'.", "check_against_measurements": {"summary": "Against measurements on chalcogenide films and glasses, this method's mean error, and its root-mean-square error in a change, were: density 3% low and 4% (32 cases, and 1 with no value); Young's modulus 14% low and 20% (32 cases); index 7% high and 11% (18 cases); dielectric constant κ 4% high and 24% (8 cases, and 2 with no value); Tauc gap 22% low and 29% (27 cases). Over amorphous materials of all sorts, they were 1% high and 2% for 50 bond lengths, and 1% high and 13% for 53 coordination numbers. Between like materials the Tauc gap did no better than predicting no change. There were too few cases to judge dielectric constant κ. No formation energy or thermal conductivity was compared.", "properties": {"density": {"bar": "met", "least_change_taken_as_resolved": "10%"}, "Young's modulus": {"bar": "missed, with an error in a change of 20%, against a bar of 13% and 44% for predicting no change", "least_change_taken_as_resolved": "22%"}, "refractive index": {"bar": "missed, with an error in a change of 11%, against a bar of 3.5% and 22% for predicting no change", "least_change_taken_as_resolved": "13%"}, "mean bond length": {"bar": "missed, with an error in a change of 2.7% among films, against a bar of 2% and 22% for predicting no change", "least_change_taken_as_resolved": "4%"}, "mean coordination number": {"bar": "missed, with an error in a change of 13% (15% among films), against a bar of 10% and 69% for predicting no change", "least_change_taken_as_resolved": "17%"}}, "failed": {"Tauc gap, between like materials": "an error in a change of 29%, against a bar of 9% and 24% for predicting no change"}}, "atoms_in_the_cell": {"As": 48, "Ge": 17, "S": 30, "Te": 5}, "density_g_per_cm3": 4.089, "youngs_modulus_gpa": 28.921, "mean_coordination": 2.78, "mean_bond_length_angstrom": 2.405, "formation_energy_ev_per_atom": -0.028, "bulk_modulus_gpa": 19.752, "shear_modulus_gpa": 11.513, "failures": [], "structure_from_the_learned_potential": {"cubic_cell_side_angstrom": 13.772, "positions_angstrom": {"As": [[10.311, 4.602, 0.3], [4.542, 12.906, 11.414], [5.536, 5.981, 8.541], [6.427, 10.402, 12.682], [7.374, 5.752, 12.45], [8.797, 10.154, 13.224], [8.886, 2.78, 11.334], [7.672, 10.488, 3.321], [12.16, 8.92, 13.588], [9.415, 5.487, 2.393], [5.197, 4.823, 11.673], [8.617, 5.59, 5.412], [1.746, 7.43, 0.085], [9.817, 3.78, 4.136], [5.418, 6.141, 4.415], [8.1, 3.592, 13.577], [3.28, 0.342, 4.928], [9.849, 10.728, 6.682], [6.345, 12.409, 0.386], [5.284, 9.062, 0.671], [7.016, 8.358, 2.285], [9.079, 5.209, 10.807], [0.194, 0.484, 8.491], [2.747, 11.374, 0.255], [12.393, 5.257, 6.453], [11.168, 12.86, 6.161], [13.263, 12.222, 7.326], [9.877, 9.847, 4.358], [3.831, 6.879, 2.668], [5.483, 2.474, 12.33], [6.739, 2.444, 10.2], [11.863, 9.371, 7.001], [12.628, 10.671, 9.065], [13.172, 6.742, 0.364], [10.308, 7.499, 5.192], [1.984, 4.334, 10.734], [4.307, 3.929, 4.377], [4.686, 11.191, 1.814], [7.346, 9.459, 8.746], [2.539, 4.739, 2.783], [12.539, 5.864, 11.934], [3.423, 3.879, 0.585], [1.202, 3.839, 13.076], [8.567, 11.748, 1.382], [10.576, 1.64, 2.434], [11.367, 6.823, 3.025], [10.608, 8.801, 1.757], [8.697, 7.976, 0.538]], "Ge": [[1.645, 13.119, 1.613], [13.745, 13.448, 11.265], [1.479, 1.373, 12.69], [2.585, 13.619, 8.5], [10.191, 13.496, 10.277], [8.015, 0.649, 7.261], [1.595, 9.546, 1.371], [4.981, 7.322, 6.526], [0.39, 3.706, 7.559], [6.612, 13.74, 10.241], [3.549, 1.389, 11.295], [6.627, 1.273, 4.676], [1.499, 6.696, 7.196], [0.817, 6.523, 10.794], [12.308, 11.913, 0.498], [8.003, 5.882, 8.717], [13.538, 10.596, 5.26]], "S": [[11.66, 0.732, 11.582], [4.497, 5.73, 13.621], [12.085, 12.152, 4.268], [13.36, 0.07, 1.298], [6.915, 12.764, 8.229], [3.314, 12.64, 6.646], [13.393, 10.321, 2.063], [0.162, 6.573, 5.413], [10.554, 11.349, 9.735], [11.66, 2.95, 0.947], [8.707, 1.27, 1.544], [6.463, 2.206, 6.727], [5.299, 13.327, 4.179], [0.524, 1.744, 6.528], [9.235, 4.627, 7.348], [0.038, 7.208, 8.805], [8.363, 13.153, 11.551], [13.703, 11.533, 12.454], [0.137, 3.35, 9.809], [8.926, 7.905, 8.394], [3.657, 1.715, 9.044], [1.865, 8.255, 11.754], [12.026, 3.848, 4.712], [2.423, 4.692, 7.413], [8.593, 0.242, 5.119], [2.997, 8.288, 7.101], [9.802, 1.213, 8.529], [1.902, 12.709, 3.815], [3.205, 11.955, 9.892], [2.852, 1.028, 0.783]], "Te": [[11.035, 7.932, 11.406], [6.192, 9.591, 6.375], [6.316, 3.064, 2.838], [5.572, 8.047, 10.118], [2.459, 8.84, 3.719]]}}, "structure_relaxed_by_dft": {"cubic_cell_side_angstrom": 13.77, "positions_angstrom": {"As": [[10.391, 4.593, 0.398], [4.548, 12.83, 11.385], [5.529, 5.975, 8.63], [6.338, 10.347, 12.62], [7.328, 5.739, 12.595], [8.733, 10.118, 13.137], [8.956, 2.786, 11.403], [7.59, 10.622, 3.242], [12.197, 8.828, 13.556], [9.533, 5.67, 2.453], [5.175, 4.768, 11.76], [8.632, 5.78, 5.63], [1.697, 7.309, 0.186], [9.751, 3.996, 4.231], [5.45, 6.118, 4.427], [8.163, 3.571, 13.657], [3.182, 0.366, 4.873], [9.756, 10.971, 6.584], [6.219, 12.406, 0.277], [5.277, 8.989, 0.653], [7.026, 8.42, 2.302], [9.058, 5.228, 10.956], [0.119, 0.273, 8.761], [2.72, 11.18, 0.155], [12.461, 5.185, 6.562], [11.492, 12.864, 6.338], [13.539, 11.889, 7.51], [9.847, 10.179, 4.23], [3.799, 6.824, 2.697], [5.52, 2.415, 12.367], [6.789, 2.448, 10.248], [11.742, 9.639, 6.605], [12.388, 10.312, 9.037], [13.11, 6.615, 0.375], [10.26, 7.865, 5.169], [2.02, 4.349, 10.685], [4.314, 3.903, 4.42], [4.63, 11.129, 1.76], [7.25, 9.5, 8.91], [2.475, 4.698, 2.866], [12.5, 5.758, 11.932], [3.326, 3.846, 0.639], [1.142, 3.83, 13.009], [8.482, 11.781, 1.235], [10.504, 1.688, 2.576], [11.456, 7.04, 3.104], [10.607, 8.923, 1.697], [8.678, 7.972, 0.54]], "Ge": [[1.593, 13.001, 1.375], [13.766, 13.491, 11.274], [1.52, 1.4, 12.565], [2.54, 13.635, 8.509], [10.182, 13.432, 10.264], [8.02, 0.642, 7.278], [1.586, 9.445, 1.467], [5.016, 7.281, 6.582], [0.497, 3.57, 7.468], [6.625, 13.737, 10.268], [3.606, 1.355, 11.247], [6.63, 1.277, 4.687], [1.522, 6.678, 7.19], [0.783, 6.489, 10.804], [12.254, 11.811, 0.174], [7.981, 5.943, 8.899], [13.759, 11.127, 4.404]], "S": [[11.646, 0.585, 11.673], [4.49, 5.652, 13.74], [12.17, 12.78, 4.223], [13.297, 13.723, 1.124], [6.859, 12.782, 8.232], [3.182, 12.678, 6.58], [13.371, 10.371, 2.105], [0.157, 6.561, 5.432], [10.446, 11.259, 9.78], [11.699, 2.914, 1.065], [8.796, 1.126, 1.5], [6.543, 2.265, 6.726], [5.236, 13.356, 4.177], [0.579, 1.678, 6.42], [9.288, 4.77, 7.482], [0.055, 7.224, 8.801], [8.387, 13.142, 11.579], [0.005, 11.443, 12.168], [0.175, 3.334, 9.75], [8.89, 7.999, 8.616], [3.699, 1.699, 9.0], [1.842, 8.177, 11.869], [11.913, 3.742, 4.911], [2.48, 4.683, 7.396], [8.573, 0.18, 5.13], [3.026, 8.278, 7.106], [9.794, 1.205, 8.572], [2.047, 12.545, 3.58], [3.354, 11.894, 9.736], [2.819, 0.937, 0.681]], "Te": [[10.99, 7.905, 11.455], [6.283, 9.532, 6.438], [6.282, 3.064, 2.83], [5.449, 8.069, 10.188], [2.555, 8.833, 3.806]]}}, "run_times": ["melt and quench on a learned NEP in LAMMPS, and an anneal on PET-MAD-S 1.6, 6 runs (100 atoms): 1,122 to 1,269 s each on 4 vCPUs (AMD EPYC).", "r²SCAN+rVV10 relaxation in VASP, 6 runs (100 atoms): 509 to 2,890 s each on 16 vCPUs (AMD EPYC).", "r²SCAN response to a field in VASP, 3 runs (100 atoms): 1,355 to 2,629 s each on 16 vCPUs (AMD EPYC, Intel Xeon).", "r²SCAN+rVV10 force constants in VASP, 3 runs (100 atoms): 433 to 729 s each on 16 vCPUs (AMD EPYC, Intel Xeon).", "r²SCAN+rVV10 elastic constants in VASP, 6 runs (100 atoms): 596 to 1,744 s each on 16 vCPUs (AMD EPYC, Intel Xeon).", "HSE06 levels in VASP, 4 runs (100 atoms): 111 to 230 s each on 16 vCPUs (AMD EPYC, Intel Xeon).", "r²SCAN optical spectrum in VASP, 4 runs (100 atoms): 518 to 652 s each on 16 vCPUs (AMD EPYC, Intel Xeon).", "r²SCAN response to a field in VASP, with no result: 3,947 s on 16 vCPUs (AMD EPYC)."]}